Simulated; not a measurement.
{"guest": "P", "face": "Ti(0001)", "about": "P in place of Ti, from the face inwards. That bears on whether it gathers at the face of a growing film of Ti, or is buried in it.", "method": "Plane-wave PAW DFT in VASP 6.6.1, with its usual datasets at 450 eV. rev-vdW-DF2 made the structures, from the proposals of the learned potential PET-MAD. RPBE, BEEF-vdW and r²SCAN+rVV10 are single points on those, with all lengths scaled to each one's own lattice. The face is an ideal one, in a small cell with no other defect, and energies are electronic unless they say otherwise. The slab is Ti42, 11.5 Å thick with its lowest 14 atoms held, in a cell of 0.51 nm² by 25 Å. Its k-mesh is 3×3 for structures and 5×5 for energies, which are extrapolated from a Gaussian smearing of 0.2 eV, and have a dipole correction. The slab's runs have no spin, and each state was tested for a magnet from one start in rev-vdW-DF2. Against rev-vdW-DF2's, lengths are +1.8% in RPBE, +0.7% in BEEF-vdW, +0.6% in r²SCAN+rVV10. The guest is counted from PH3 less 3/2 H2, in the gas, and the atom that it replaces from solid Ti.", "search": "One Ti atom was replaced in each of 3 of its planes. At each site, PET-MAD relaxed 32 starts up to 1.5 Å off the site, and DFT the lowest one or two that stayed within 2.4 Å of it and left the other atoms on theirs. Any structure in which whole planes of the film had slid was set aside, even if lower, since these values are for the unfaulted film. The guest may be lower between the atoms, on top of the face, or where a neighbour has filled the site, none of which is sought here, and nor is any barrier.", "known_errors": ["Our check against measurements, mostly quoted ones, had only lone atoms in pure metals, with no halogen and only two on a lattice site. It added the interstitials' zero-point energies. For the deepest H's energy against the enthalpy of solution in the bulk, in 14 cases (H), rev-vdW-DF2 was off by a mean 0.11 eV (24% of their mean size), and by 21% in the changes between them, which met our mark. The first figure is 42% in RPBE, 52% in BEEF-vdW and 23% in r²SCAN+rVV10. For the face's state against the deepest, beside the enthalpy of segregation, in 15 cases (C, S, Si and H), rev-vdW-DF2 was off by a mean 0.29 eV (23% of their mean size), and by 56% in the changes between them, which missed our mark. The first figure is 25% in RPBE, 25% in BEEF-vdW and 30% in r²SCAN+rVV10. Those on a lattice site were off by 0.70 eV (50%) and 0.75 eV (79%), against measurements that we had marked beforehand as weak.", "In random samples, the differences between a case's states and tops moved by a mean 0.01 eV (1% of their mean size) and at most 0.10 eV, in 174 cases, with two more k-points each way in rev-vdW-DF2. Lone atoms' formation energies then moved by a mean 0.01 eV (1% of their mean size) and at most 0.14 eV, in 171 cases. The Bader charges' grid wasn't tested.", "Our DFT code, a second code with its own datasets, differed on the energies between states and tops by a mean 0.02 eV (1% of their mean size) and at most 0.14 eV, in 122 cases, and in r²SCAN+rVV10 by a mean 0.02 eV (1% of their mean size) and at most 0.15 eV, in 122 cases. It didn't repeat the formation energies.", "On lattice sites, a larger slab moved those differences in rev-vdW-DF2 by a mean 0.11 eV (13% of their mean size) and at most 0.53 eV, in 18 cases, and the formation energies by a mean 0.09 eV (5% of their mean size) and at most 0.59 eV, in 20 cases.", "Between the atoms, a larger slab moved those differences in rev-vdW-DF2 by a mean 0.08 eV (4% of their mean size) and at most 0.37 eV, in 9 cases, and the formation energies by a mean 0.05 eV (4% of their mean size) and at most 0.20 eV, in 9 cases.", "With three times the starts, on the same potential, 1 of 119 states and 1 of 15 tops were new or over 0.05 eV lower."], "sites": [{"site_under_the_outermost_atoms_Å": 0.0, "the_guest_lies": "in the site", "formation_energy_eV": {"rev-vdW-DF2": -3.19, "RPBE": -2.54, "BEEF-vdW": -2.94, "r²SCAN+rVV10": -3.27, "range": "0.73 eV, 24% of their mean size", "signs": "agree"}, "energy_over_that_at_4.5_Å_eV": {"rev-vdW-DF2": -0.75, "RPBE": -0.93, "BEEF-vdW": -0.88, "r²SCAN+rVV10": -0.97, "range": "0.22 eV, 25% of their mean size", "signs": "agree"}, "in_rev-vdW-DF2": {"move_off_the_site_Å": 0.03, "height_over_the_clean_face's_outermost_atoms_Å": 0.02, "nearest_neighbours_Å": {"Ti": [2.73, 2.73, 2.73, 2.78, 2.78, 2.78, 2.79, 2.79, 2.79]}, "bader_charge_e": -1.63, "largest_move_of_a_film_atom_Å": 0.16, "it_and_its_neighbours_Å": "P 0.00 0.00 0.02; Ti -0.49 1.53 -2.18; Ti -1.08 -1.19 -2.18; Ti 1.57 -0.34 -2.19; Ti 2.62 0.92 -0.08; Ti -0.51 -2.73 -0.08; Ti -2.11 1.81 -0.08; Ti 2.10 -1.84 -0.03; Ti -2.64 -0.90 -0.03; Ti 0.54 2.74 -0.03"}}, {"site_under_the_outermost_atoms_Å": 2.2, "the_guest_lies": "in the site", "formation_energy_eV": {"rev-vdW-DF2": -2.21, "RPBE": -1.47, "BEEF-vdW": -1.88, "r²SCAN+rVV10": -2.1, "range": "0.74 eV, 39% of their mean size", "signs": "agree"}, "energy_over_that_at_4.5_Å_eV": {"rev-vdW-DF2": 0.23, "RPBE": 0.15, "BEEF-vdW": 0.18, "r²SCAN+rVV10": 0.2, "range": "0.08 eV, 42% of their mean size", "signs": "agree"}, "in_rev-vdW-DF2": {"move_off_the_site_Å": 0.33, "height_over_the_clean_face's_outermost_atoms_Å": -2.32, "nearest_neighbours_Å": {"Ti": [2.49, 2.61, 2.62, 2.62, 2.64, 2.66, 2.69, 2.71, 2.71, 2.72]}, "bader_charge_e": -1.84, "largest_move_of_a_film_atom_Å": 0.61, "it_and_its_neighbours_Å": "P 0.00 0.00 -2.32; Ti 0.53 -1.72 -0.59; Ti -2.04 1.62 -2.20; Ti 0.60 -1.74 -4.18; Ti 0.59 2.55 -2.25; Ti -2.36 -1.18 -2.22; Ti 1.12 0.96 -0.10; Ti -1.51 0.07 -4.54; Ti 2.67 0.43 -2.25; Ti 1.16 1.00 -4.55; Ti -1.39 0.07 0.02"}}, {"site_under_the_outermost_atoms_Å": 4.5, "the_guest_lies": "in the site", "formation_energy_eV": {"rev-vdW-DF2": -2.44, "RPBE": -1.62, "BEEF-vdW": -2.05, "r²SCAN+rVV10": -2.3, "range": "0.82 eV, 39% of their mean size", "signs": "agree"}, "in_rev-vdW-DF2": {"move_off_the_site_Å": 0.01, "height_over_the_clean_face's_outermost_atoms_Å": -4.54, "nearest_neighbours_Å": {"Ti": [2.73, 2.74, 2.74, 2.76, 2.76, 2.76, 2.8, 2.81, 2.81, 2.87, 2.88, 2.88]}, "bader_charge_e": -1.78, "largest_move_of_a_film_atom_Å": 0.28, "it_and_its_neighbours_Å": "P 0.00 0.00 -4.54; Ti -1.17 -1.06 -2.31; Ti -0.33 1.54 -2.30; Ti 1.50 -0.48 -2.30; Ti -1.01 -1.23 -6.79; Ti -0.56 1.49 -6.79; Ti 1.57 -0.26 -6.79; Ti -0.47 -2.77 -4.55; Ti 2.63 0.98 -4.55; Ti -2.16 1.79 -4.55; Ti 2.18 -1.87 -4.63; Ti -2.71 -0.95 -4.63; Ti 0.53 2.83 -4.62"}}], "doubts": ["Some of these results are doubtful; see the notes after them."], "notes_on_the_results": {"doubts": ["The clean slab is 0.02 eV lower with spin in rev-vdW-DF2, with a moment of 5.1 μB. Every method's energy includes that gain, and the structure wasn't relaxed with it.", "The state at 2.2 Å may be a magnet, as its test with spin gave no usable energy."]}, "run_times": ["rev-vdW-DF2 single points on a crystal at several volumes in VASP (2 atoms): 539 s on 16 vCPUs (AMD EPYC).", "RPBE single points on a crystal at several volumes in VASP (2 atoms): 63 s on 16 vCPUs (AMD EPYC).", "BEEF-vdW single points on a crystal at several volumes in VASP (2 atoms): 542 s on 16 vCPUs (AMD EPYC).", "r²SCAN+rVV10 single points on a crystal at several volumes in VASP (2 atoms): 160 s on 16 vCPUs (AMD EPYC).", "a search with the learned potential PET-MAD, 4 runs (42 atoms): 29 to 56 s each on 16 vCPUs (AMD EPYC).", "rev-vdW-DF2 relaxation of a slab in VASP, with the learned potential PET-MAD choosing the steps, 6 runs (42 atoms): 1,529 to 6,170 s each on 16 vCPUs (AMD EPYC, Intel Xeon).", "rev-vdW-DF2 single point on a slab in VASP, with Bader's charges by critic2, 4 runs (42 atoms): 1,153 to 3,262 s each on 16 vCPUs (AMD EPYC).", "RPBE, BEEF-vdW and r²SCAN+rVV10 single points on a slab in VASP, 4 runs (42 atoms): 3,509 to 7,223 s each on 16 vCPUs (AMD EPYC, Intel Xeon).", "rev-vdW-DF2 test for spin in VASP, 3 runs (42 atoms): 7,993 to 10,992 s each on 16 vCPUs (AMD EPYC, Intel Xeon).", "rev-vdW-DF2 test for spin in VASP (42 atoms): 6,180 s on 32 vCPUs (AMD EPYC).", "rev-vdW-DF2 relaxation of a molecule, and its single points in four functionals, in VASP, 2 runs (2 to 4 atoms): 132 to 197 s each on 16 vCPUs (AMD EPYC)."]}